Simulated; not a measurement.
{"formula": "LiHgPdF6", "space_group": "P4_2nm", "property": "orbital make-up of the electronic states", "method": {"name": "r²SCAN, with Löwdin's projections of the states", "program": "our DFT code", "known_error": "In our tests on 61 crystals, our DFT code and VASP agreed within 0.05 eV on a centre and 1 point on a share nine times in ten, but another choice of orbitals often changes a share by 10 to 60% of itself, and typically moves a centre by 0.1 eV, or by 0.3 for an early metal's d and 0.7 for a metal's p."}, "notes": ["Our DFT code projects the states on free atoms' orbitals, made orthogonal by Löwdin's method, and our own script averages over energy, so counts and shares are approximate.", "A shell's centre is the mean energy of the middle 80% of its filled states, over all its element's atoms, and its marks are the means around their 10% and 90% points. Its count includes its share of the bonds, so a formally empty shell has one too.", "What a shell has below the lowest energy that is counted, as in the 2s bands of N, O and F, is left out, so its count can be short.", "Energies are from the valence-band top, and states are counted down to −12 eV, or −17 for Hg 5d. A shell may have gaps between its marks, so its centre is a mean and needn't be a level. Weight in a distant band can pull a mark far out, and the centre too.", "The shares of the highest filled and the lowest empty state are means over any states that are degenerate with them. Those within 0.3 eV can differ, since a flatter band nearby can outweigh that state.", "The rest of the states lies in shells that aren't named, such as most elements' outer s, or in no orbital, as between the atoms. Most metals' empty p shells aren't projected on, so their neighbours' counts and shares take in part of that weight.", "These states are calculated without spin–orbit coupling, which would split Hg 5d.", "The remaining notes are on the crystal's structure and ground state.", "r²SCAN can choose the wrong magnetic order, or give one to a crystal that really has none."], "caution": "The crystal's structure or ground state is in some doubt; see the notes after the results.", "values": {"filled_shells": {"Hg 5d": {"electrons_per_atom": 9.9, "centre_eV": -4.75, "lower_mark_eV": -6.3, "upper_mark_eV": -2.1}, "Pd 4d": {"electrons_per_atom": 7.9, "centre_eV": -2.94, "lower_mark_eV": -6.1, "upper_mark_eV": -0.7}, "F 2p": {"electrons_per_atom": 5.6, "centre_eV": -3.8, "lower_mark_eV": -6.0, "upper_mark_eV": -1.7}}, "shares_within_0.3_eV_of_the_valence_band_top_percent": {"Pd 4d": 48, "F 2p": 46, "Hg 5d": 2, "the rest": 4}, "shares_within_0.3_eV_of_the_conduction_band_bottom_percent": {"Pd 4d": 53, "F 2p": 36, "Hg 5d": 1, "the rest": 10}, "shares_of_the_highest_filled_state_percent": {"F 2p": 47, "Pd 4d": 45, "Hg 5d": 4, "the rest": 4}, "shares_of_the_lowest_empty_state_percent": {"Pd 4d": 53, "F 2p": 32, "the rest": 14}, "other_spins_edge_below_the_valence_band_top_eV": 0.8, "other_spins_edge_above_the_conduction_band_bottom_eV": 0.52, "top_and_bottom_have_opposite_spins": false}, "structure": {"cell": {"a": 4.823, "c": 10.252}, "sites": [["Li", "2a", 0, 0, 0], ["Hg", "2a", 0, 0, 0.3434], ["Pd", "2a", 0, 0, 0.6701], ["F", "4c", 0.1808, 0.1808, 0.8367], ["F", "4c", 0.2088, 0.2088, 0.5228], ["F", "4c", 0.2171, 0.2171, 0.1638]], "relaxed_in": "r²SCAN", "starting_structure": "a calculated one from the Alexandria database"}, "ground_state": {"method": "r²SCAN", "program": "our DFT code", "energy_above_hull_meV_per_atom": 56, "magnetic_order": "ferromagnetic", "kind_of_order_is_decided_in_this_method": false}, "notes_on_the_results": {"notes": ["The remaining notes are on the crystal's structure and ground state.", "The magnetic order is undecided, since the lowest states are too close to rank with confidence.", "Without a U, the gap in r²SCAN of a compound with moments on an open d shell can be several times too narrow."]}, "run_times": {"this_property": ["Our DFT code, r²SCAN single point with density of states (18 atoms, 108 k-points, 864-point k-mesh for the density of states, spin-polarised): 2.3 min on 16 vCPUs (Intel Xeon)."]}}